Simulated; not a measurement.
{"formula": "Rb3N2F9", "space_group": "P321", "property": "orbital make-up of the electronic states", "method": {"name": "r²SCAN+rVV10, with Löwdin's projections of the states", "program": "our DFT code", "known_error": "In our tests on 61 crystals, our DFT code and VASP agreed within 0.05 eV on a centre and 1 point on a share nine times in ten, but another choice of orbitals often changes a share by 10 to 60% of itself, and typically moves a centre by 0.1 eV, or by 0.3 for an early metal's d and 0.7 for a metal's p."}, "notes": ["Our DFT code projects the states on free atoms' orbitals, made orthogonal by Löwdin's method, and our own script averages over energy, so counts and shares are approximate.", "A shell's centre is the mean energy of the middle 80% of its filled states, over all its element's atoms, and its marks are the means around their 10% and 90% points. Its count includes its share of the bonds, so a formally empty shell has one too.", "What a shell has below the lowest energy that is counted, as in the 2s bands of N, O and F, is left out, so its count can be short.", "Energies are from the valence-band top, and states are counted down to −12 eV, or −17 for Rb 4p. A shell may have gaps between its marks, so its centre is a mean and needn't be a level. Weight in a distant band can pull a mark far out, and the centre too.", "The shares of the highest filled and the lowest empty state are means over any states that are degenerate with them. Those within 0.3 eV can differ, since a flatter band nearby can outweigh that state.", "The rest of the states lies in shells that aren't named, such as most elements' outer s, or in no orbital, as between the atoms. At the lowest empty state it is so large that the named shells are a poor description. Most metals' empty p shells aren't projected on, so their neighbours' counts and shares take in part of that weight.", "These states are calculated without spin–orbit coupling, which would split Rb 4p.", "The remaining notes are on the crystal's structure and ground state.", "The gap of a halide in r²SCAN+rVV10 is typically 25 to 35% too narrow, by our tests."], "caution": "The crystal's structure or ground state is in some doubt; see the notes after the results.", "structure": {"cell": {"a": 7.041, "c": 6.678}, "sites": [["Rb", "1a", 0, 0, 0], ["Rb", "2d", "1/3", "2/3", 0.1987], ["N", "2d", "1/3", "2/3", 0.7484], ["F", "3e", 0.3683, 0, 0], ["F", "6g", 0.1693, 0.688, 0.6517]], "relaxed_in": "r²SCAN+rVV10", "starting_structure": "a calculated one, made by putting other elements into a structure from the Materials Project or the Crystallography Open Database and relaxing it with the learned potential PET-OMat"}, "values": {"filled_shells": {"Rb 4p": {"electrons_per_atom": 6.0, "centre_eV": -7.83, "lower_mark_eV": -8.2, "upper_mark_eV": -7.6}, "N 2p": {"electrons_per_atom": 2.2, "centre_eV": -7.87, "lower_mark_eV": -10.0, "upper_mark_eV": -2.7}, "F 2p": {"electrons_per_atom": 5.3, "centre_eV": -3.74, "lower_mark_eV": -9.1, "upper_mark_eV": -0.1}}, "shares_within_0.3_eV_of_the_valence_band_top_percent": {"F 2p": 96, "the rest": 4}, "shares_within_0.3_eV_of_the_conduction_band_bottom_percent": {"N 2p": 40, "F 2p": 29, "the rest": 31}, "shares_of_the_highest_filled_state_percent": {"F 2p": 96, "the rest": 4}, "shares_of_the_lowest_empty_state_percent": {"N 2p": 30, "F 2p": 25, "the rest": 45}}, "ground_state": {"method": "r²SCAN+rVV10", "program": "our DFT code", "energy_above_hull_meV_per_atom": 109, "magnetic_order": "none"}, "notes_on_the_results": {"notes": ["The highest energy at which Rb 4p holds most of the states is −7.38 eV, and the next band begins 1.25 eV above that.", "The remaining notes are on the crystal's structure and ground state.", "The crystal's strongest bonds, judged by their lengths, formed layers before its relaxation, and now form a three-dimensional network."]}, "run_times": {"this_property": ["Our DFT code, r²SCAN+rVV10 single point with density of states (14 atoms, 4×4×4 k-mesh, 9×9×9 k-mesh for the density of states): 16 s on 16 vCPUs (AMD EPYC)."]}}